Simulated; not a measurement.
{"formula": "BaCo2(AsO4)2", "space_group": "P-1", "property": "orbital make-up of the electronic states", "method": {"name": "r²SCAN+U (U = 2.3 eV on Co), with Löwdin's projections of the states", "program": "our DFT code", "known_error": "In our tests on eleven compounds of Cr to Ni, VASP's U, which acts on other orbitals than our DFT code's, gave the d states 1 to 9 points more of the valence edge, in one made the lowest empty state another band's, and moved the d states' centre up by up to 0.4 eV and the anion's p down by up to 0.6 in the five where those were compared, while another choice of orbitals often changes a share by 10 to 60% of itself."}, "notes": ["Our DFT code projects the states on free atoms' orbitals, made orthogonal by Löwdin's method, and our own script averages over energy, so counts and shares are approximate.", "A shell's centre is the mean energy of the middle 80% of its filled states, over all its element's atoms, and its marks are the means around their 10% and 90% points. Its count includes its share of the bonds, so a formally empty shell has one too.", "What a shell has below the lowest energy that is counted, as in the 2s bands of N, O and F, is left out, so its count can be short.", "Energies are from the valence-band top, and states are counted down to −12 eV, or −17 for Ba 5p and As 4s. A shell may have gaps between its marks, so its centre is a mean and needn't be a level. Weight in a distant band can pull a mark far out, and the centre too.", "The U lowers the filled states of the shell that it acts on and raises the empty ones, so these figures depend on its size.", "The shares of the highest filled and the lowest empty state are means over any states that are degenerate with them. Those within 0.3 eV can differ, since a flatter band nearby can outweigh that state.", "The empty d shell of Ba is projected on for the shares, and not for the counts.", "The d shell of Ba is wide enough to take in part of the neighbours' states, so its weight in the filled states can be too high.", "These states are calculated without spin–orbit coupling, which would split Ba 5p.", "The remaining notes are on the crystal's structure and ground state.", "In our tests on oxides, the gap in r²SCAN with a U missed measured ones by 0.5 eV on average, and was about as often too wide as too narrow.", "r²SCAN+U can choose the wrong magnetic order, or give one to a crystal that really has none."], "caution": "Some of these results are doubtful; see the notes after them.", "structure": {"cell": {"a": 5.393, "b": 5.602, "c": 6.804, "alpha": 76.73, "beta": 83.56, "gamma": 62.89}, "sites": [["Ba", "1a", 0, 0, 0], ["Co", "2i", 0.3098, 0.236, 0.3372], ["As", "2i", 0.3492, 0.3974, 0.7642], ["O", "2i", 0.0802, 0.7074, 0.6915], ["O", "2i", 0.3277, 0.2762, 0.0112], ["O", "2i", 0.3457, 0.585, 0.2864], ["O", "2i", 0.3542, 0.1538, 0.6453]], "relaxed_in": "r²SCAN+U (U = 2.3 eV on Co)", "starting_structure": "a calculated one from the Open Quantum Materials Database"}, "values": {"filled_shells": {"Ba 5p": {"electrons_per_atom": 5.9, "centre_eV": -10.96, "lower_mark_eV": -11.0, "upper_mark_eV": -10.1}, "Co 3d": {"electrons_per_atom": 7.2, "centre_eV": -2.51, "lower_mark_eV": -5.2, "upper_mark_eV": -0.3}, "As 4s": {"electrons_per_atom": 0.5, "centre_eV": -8.91, "lower_mark_eV": -9.2, "upper_mark_eV": -7.3}, "As 4p": {"electrons_per_atom": 1.2, "centre_eV": -5.22, "lower_mark_eV": -6.2, "upper_mark_eV": -2.6}, "O 2p": {"electrons_per_atom": 5.1, "centre_eV": -2.97, "lower_mark_eV": -6.4, "upper_mark_eV": -0.8}}, "shares_within_0.3_eV_of_the_valence_band_top_percent": {"Co 3d": 60, "O 2p": 38, "the rest": 2}, "shares_within_0.3_eV_of_the_conduction_band_bottom_percent": {"As 4s": 14, "O 2p": 13, "Co 3d": 9, "Ba 5d": 1, "As 4p": 1, "the rest": 62}, "shares_of_the_highest_filled_state_percent": {"Co 3d": 61, "O 2p": 37, "the rest": 1}, "shares_of_the_lowest_empty_state_percent": {"As 4s": 14, "O 2p": 12, "Co 3d": 2, "Ba 5d": 1, "the rest": 71}}, "ground_state": {"method": "r²SCAN+U", "program": "our DFT code", "energy_above_hull_meV_per_atom": 72, "magnetic_order": "antiferromagnetic"}, "notes_on_the_results": {"notes": ["The highest energy at which Ba 5p holds most of the states is −10.82 eV, and the next band begins 1.50 eV above that.", "The rest of the states lies in shells that aren't named, such as most elements' outer s, or in no orbital, as between the atoms. At the conduction-band bottom it is so large that the named shells are a poor description. Most metals' empty p shells aren't projected on, so their neighbours' counts and shares take in part of that weight.", "The remaining notes are on the crystal's structure and ground state.", "The crystal lies 72 meV per atom above another structure of this formula, a measured one (COD 2219457) in space group R-3.", "The electrons with a U may settle in several states, and this is the lowest that a search found in this cell."]}, "run_times": {"this_property": ["Our DFT code, r²SCAN+U single point with density of states, 2 runs (26 atoms, 75 k-points, 660-point k-mesh for the density of states, spin-polarised): 2.9 to 7.7 min each on 16 vCPUs.", "Of these, the runs added for the analysis of the shells (methods run: r²SCAN+U) used 47 vCPU-minutes.", "Of these, the runs added for the analysis of the band edges (methods run: r²SCAN+U) used 2.1 vCPU-hours.", "A calculation may also rest on runs that weren't added for it."]}}